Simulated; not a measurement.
{"formula": "EuMnOSe", "space_group": "Cmc2_1", "property": "Mössbauer parameters", "of": {"nucleus": "151Eu"}, "method": {"name": "r²SCAN", "program": "dft", "known_error": "In our tests its isomer shifts missed 26 measured ones by 1.3 mm/s on average, of a range of 14."}, "notes": ["The parameters are for atoms at rest. Velocities are for the γ ray of 21.54 keV. The coupling is eQVzz, for the ground level's tabulated quadrupole moment Q of +903 mb (Stone, IAEA, INDC(NDS)-0833, 2021).", "The isomer shift is against EuF₃, from the density at the nucleus by a straight line that is fitted to the measured shifts of 26 sites. It spreads the shifts of Eu(II) about half as widely again as they are measured. For Eu(III) it has held only in oxides and a fluoride. Beside Cl and Br, r²SCAN left that ion partly divalent, and its shift 4 mm/s too low. We haven't compared this nucleus's calculated couplings with measured ones.", "Spin–orbit coupling is left out, which can move the gradients at and beside Eu. In our tests it moved some heavy elements' by next to nothing, and Bi's in Bi₂Se₃ by over half.", "The gradients are those of the magnetic state, whose order, uneven filling of the orbitals or slight distortion can give a site a gradient or an asymmetry that the structure's symmetry forbids.", "The remaining notes are on the crystal's structure and ground state.", "r²SCAN can make the volume of a compound of divalent Eu 5% too small.", "r²SCAN puts europium's filled 4f states too high, so the real gap may be much wider than r²SCAN's.", "r²SCAN can choose the wrong magnetic order, or give one to a crystal that really has none."], "caution": "The crystal's structure or ground state is in some doubt; see the notes after the results.", "values": {"sites": {"Eu": {"isomer_shift_mm_per_s": -11.4, "quadrupole_coupling_mm_per_s": -18.7, "Vzz_1e21_V_per_m2": -14.9, "asymmetry": 0.75, "Vzz_axis": "along a"}}}, "structure": {"cell": {"a": 4.029, "b": 13.593, "c": 6.107}, "sites": [["Eu", "4a", 0, 0.159, 0], ["Mn", "4a", 0, 0.4462, 0.1086], ["O", "4a", 0, 0.4332, 0.4333], ["Se", "4a", 0, 0.1618, 0.4971]], "relaxed_in": "r²SCAN", "starting_structure": "a calculated one from the Open Quantum Materials Database"}, "ground_state": {"method": "r²SCAN", "program": "dft", "energy_above_hull_meV_per_atom": 16, "magnetic_order": "antiferromagnetic"}, "notes_on_the_results": {"notes": ["No hyperfine field is given, since in our tests at Eu and Gd its contact part was 3 to 8 times the whole measured field.", "The remaining notes are on the crystal's structure and ground state.", "In its magnetic order, a distortion shifts atoms by up to 0.01 Å, which is averaged out in the structure that is given."]}, "run_times": {"this_property": ["r²SCAN single point with electric field gradients (16 atoms, 120 k-points, spin-polarised): 83 s on 16 vCPUs (Intel Xeon)."]}}